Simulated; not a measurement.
{"property": "core-level binding energies and their shifts (XPS)", "surface": "Mo(110), with half a layer of O in threefold hollows (2×1)", "species": "MeOH (methanol), adsorbed whole. Its O is bonded to 2 Mo of the surface.", "structure_from": "r²SCAN+rVV10 in our DFT code relaxed it, after a search with a learned potential. It's the lowest structure found in which the adsorbate stays whole, and its reactions, which may lead lower, weren't searched for. In that functional it lies at -1.02 eV from the clean slab and the free adsorbate.", "series": ["Core levels after adsorption of water and the alcohols, ROH, on Mo(110), with half a layer of O in threefold hollows (2×1), changing the group R", "Core levels after adsorption of MeOH on metals with adsorbed O, changing the metal, with its usual cover of O", "Core levels after adsorption of MeOH on the metals, nitrides and oxides that meet in selective deposition, changing the surface"], "slab": "The slab was cut from the bulk crystal, with 4 atomic layers. The lowest 2 are held at the bulk's places. Here its cell has 64 Mo, 9 O, C and 4 H in all, on 1.12 nm², which makes 0.89 of the added species per nm². The pattern of O is borrowed from W(110).", "definition": "A binding energy is the energy that takes one electron out of that atom's core shell, with the other electrons relaxed and the nuclei held, as in the main line of an X-ray photoelectron spectrum (XPS). It counts from the Fermi level. For a shift from a gas, the clean face's work function is added. A shift is this line less the other, so that a positive one is a higher binding energy. Its initial-state part is the change in the depth of the shell's Kohn–Sham level without a hole, and its final-state part is the rest, which is negative where the hole is better screened. Satellites, multiplets and vibrations are left out.", "method": "Plane-wave PAW DFT in VASP 6.6.1, in r²SCAN, RPBE and PBEsol, all on that one structure, with a cutoff of 450 eV, real-space projectors, Gaussian smearing of 0.15 eV, a Γ-centred 3×3 mesh, and the Coulomb kernel cut off across the vacuum. The PAW files are Mo_sv, O, C and H. Each energy is the difference of two self-consistent total energies, with and without the hole (ΔSCF). The hole is spherical and has no spin, and the rest of the core is frozen. The runs have no spin. The electron goes to the Fermi level. Our own classical correction, for a charge and its mirror image with the calculated dipole, takes out the repulsion of the hole's periodic images. Charges are Bader's, from critic2, and count the hole's own. They're only a rough guide to a shift, since a hole makes its atom's basin swell, and the border between two atoms of one element moves easily. So a species' gain of Bader electrons overstates what the hole draws from the slab, most of all where its atom is bonded to the surface. A bond here is a distance within about 0.4 Å of the sum of two covalent radii.", "scale": "The calculation gives only differences, so each functional is made to match one measured line of each element, which no shift depends on: O 1s at 539.9 eV in H2O gas (as given by Ozaki et al., 2016); C 1s at 290.84 eV in CH4 gas (as given by Wang and Chong, 2025); Mo 3d5/2 at 227.9 eV from the Fermi level in molybdenum (as given by the X-Ray Data Booklet).", "known_errors": "Our lab check was on faces of metals, clean and with atoms or small molecules. r²SCAN missed 19 measured shifts of the substrate's own top atoms by 0.07 eV on average, or 20% of their mean size (RPBE by 0.06 eV and PBEsol by 0.06 eV), and by 0.1 at most, and had the right sign in 15 of the 15 of 0.2 eV or more. It missed 34 binding energies by 0.20 eV on average, or 0.05% (RPBE by 0.26 eV and PBEsol by 0.27 eV), and by 0.7 at most. In a change of those from one species or surface to another it missed by 0.29 eV, or 23% of the changes' mean size. That met our own marks. On the molecules by which we chose the PAW files, r²SCAN's shifts differed on average from those of all-electron PySCF, whose whole core relaxes, by 0.03 eV for O (2%; 8 molecules; 0.05 eV in the final-state part alone), 0.05 eV for C (1%; 10 molecules; 0.03 eV in the final-state part alone) and 0.17 eV for Mo (3%; 4 molecules; 0.04 eV in the final-state part alone). In tests on Al, Cu or Ru, a line moved by 0.02 eV on average and 0.07 at most with the holes twice as far apart, at the same coverage (6 holes, in PBEsol); by 0.01 eV on average and 0.02 at most with a finer k-mesh (6 holes, in PBEsol); by 0.04 eV on average and 0.14 at most with a cutoff of 600 eV and exact projectors (6 holes, in r²SCAN). At the top of a tall species the holes' distance moved one by 0.11 eV. No thicker slab of a metal was tested. No shift of a surface species from a free molecule was checked against measurements, and such a one also has the error of the face's vacuum level. The lines are for this coverage, and include the field of the species in the other cells. In three PBEsol tests outside metals, a quarter of the coverage moved a line by 0.14 to 0.37 eV, or 14 to 27% of the species' change to the vacuum level. A line also depends on its structure: bonds 0.02 Å shorter moved one molecule's Hf 4f by 0.22 eV.", "substrate": {"about": "Its own lines are of a hole in a supercell of 64 atoms of the bulk crystal, at the slab's calculated lattice. The scales' crystals have lattices of their own, so even a pure metal's line can differ a little from the one that sets its scale.", "binding_energy_eV": {"Mo 3d5/2": {"r²SCAN": 227.9, "RPBE": 227.9, "PBEsol": 227.9}}, "clean_face's_work_function_eV": {"r²SCAN": 5.09, "RPBE": 4.9, "PBEsol": 5.16}, "work_function_with_the_species_in_r²SCAN_eV": 4.21}, "lines": [{"line": "O 1s", "atom": "O1", "which_is": "O in MeOH, bonded to H and C, and to 2 Mo of the surface", "atoms_like_it_with_itself": 1, "bond_lengths_ang": {"H": [0.97], "C": [1.45], "surface Mo": [2.4, 2.41]}, "height_over_the_clean_face's_outermost_heavy_atom_ang": 0.9, "binding_energy_eV": {"r²SCAN": 533.95, "RPBE": 533.88, "PBEsol": 533.92}, "shifts": [{"from": "free MeOH's O bonded to H and C", "eV": {"r²SCAN": -0.05, "RPBE": -0.3, "PBEsol": -0.11}, "initial-state_part_in_r²SCAN_eV": 3.33, "final-state_part_in_r²SCAN_eV": -3.38}], "in_r²SCAN": {"bader_charge_without_and_with_the_hole_e": [-1.24, -0.85], "species'_gain_of_bader_electrons_with_the_hole": 0.37, "correction_for_the_hole's_images_already_included_eV": -0.03}}, {"line": "C 1s", "atom": "C2", "which_is": "C in MeOH, bonded to 3 H and O", "atoms_like_it_with_itself": 1, "bond_lengths_ang": {"H": [1.09, 1.09, 1.09], "O": [1.45]}, "height_over_the_clean_face's_outermost_heavy_atom_ang": 2.0, "binding_energy_eV": {"r²SCAN": 286.79, "RPBE": 286.7, "PBEsol": 286.58}, "shifts": [{"from": "free MeOH's C bonded to 3 H and O", "eV": {"r²SCAN": -0.62, "RPBE": -0.84, "PBEsol": -0.74}, "initial-state_part_in_r²SCAN_eV": 1.9, "final-state_part_in_r²SCAN_eV": -2.52}], "in_r²SCAN": {"bader_charge_without_and_with_the_hole_e": [0.38, -0.68], "species'_gain_of_bader_electrons_with_the_hole": 0.41, "correction_for_the_hole's_images_already_included_eV": -0.08}}, {"line": "Mo 3d5/2", "atom": "Mo3", "which_is": "surface Mo bonded to 2 O and 10 Mo, and to O of the species", "atoms_like_it_with_itself": 1, "bond_lengths_ang": {"O": [2.04, 2.09], "Mo": "2.59 to 3.17", "species O": [2.4]}, "height_over_the_clean_face's_outermost_heavy_atom_ang": -1.1, "binding_energy_eV": {"r²SCAN": 228.37, "RPBE": 228.32, "PBEsol": 228.32}, "shifts": [{"from": "the substrate's own line", "eV": {"r²SCAN": 0.47, "RPBE": 0.42, "PBEsol": 0.42}, "initial-state_part_in_r²SCAN_eV": 0.54, "final-state_part_in_r²SCAN_eV": -0.07}], "in_r²SCAN": {"bader_charge_without_and_with_the_hole_e": [0.7, 0.24], "correction_for_the_hole's_images_already_included_eV": 0.0}}, {"line": "Mo 3d5/2", "atom": "Mo4", "which_is": "surface Mo bonded to O and 10 Mo, and to O of the species", "atoms_like_it_with_itself": 1, "bond_lengths_ang": {"O": [2.04], "Mo": "2.59 to 3.18", "species O": [2.41]}, "height_over_the_clean_face's_outermost_heavy_atom_ang": -1.1, "binding_energy_eV": {"r²SCAN": 228.19, "RPBE": 228.14, "PBEsol": 228.14}, "shifts": [{"from": "the substrate's own line", "eV": {"r²SCAN": 0.3, "RPBE": 0.24, "PBEsol": 0.24}, "initial-state_part_in_r²SCAN_eV": 0.44, "final-state_part_in_r²SCAN_eV": -0.14}], "in_r²SCAN": {"bader_charge_without_and_with_the_hole_e": [0.51, 0.07], "correction_for_the_hole's_images_already_included_eV": 0.0}}], "agreement_of_the_functionals": {"shifts_whose_sign_they_agree_on": 3, "shifts_whose_sign_they_disagree_on": 0, "other_shifts_within_0.1_eV_of_zero_in_one_or_more": 1, "their_mean_span": "0.14 eV, or 40% of the shifts' mean size"}, "clean_face's_top_atoms'_binding_energies_in_r²SCAN_eV": ["O bonded to 3 Mo, 0.0 Å deep: 530.12", "Mo bonded to 2 O and 10 Mo, 1.1 Å deep: 228.29", "Mo bonded to O and 10 Mo, 1.2 Å deep: 228.05", "Mo bonded to 14 Mo, 3.4 Å deep: 228.01"], "structure": {"about": "In Å, with z along the outward normal. The atoms with lines are numbered, and the rest of the species and the slab's nearest atoms follow.", "cell_ang": [[10.891, 0.0, 0.0], [-3.63, 10.268, 0.0], [0.0, 0.0, 21.0]], "atoms": ["O1 0.00 0.00 0.00", "C2 -0.02 1.02 1.04", "Mo3 -1.31 -0.02 -2.01", "Mo4 1.28 0.00 -2.04", "H -1.04 1.37 1.18", "H 0.39 0.59 1.95", "H 0.63 1.82 0.70", "H -0.39 -0.83 0.33", "O -2.76 0.90 -0.90", "O 2.71 0.90 -0.88", "O -1.84 -1.71 -0.90", "O 1.78 3.45 -0.92", "Mo 2.17 -2.51 -2.10", "Mo -2.24 2.52 -2.04", "Mo 0.45 -1.29 -4.29", "Mo 2.28 1.27 -4.24", "Mo -0.45 1.26 -4.29", "Mo -2.26 -1.31 -4.25", "Mo -0.44 -2.64 -2.06", "Mo 0.36 2.67 -2.14", "Mo 4.12 -0.05 -2.03", "Mo -4.17 0.06 -2.10", "O 3.60 -1.68 -0.91", "Mo -3.27 -2.50 -2.10", "Mo 3.21 2.50 -2.03", "Mo -3.16 1.26 -4.24", "Mo 3.18 -1.29 -4.24"]}, "run_times": ["the ground state of a slab in VASP, in PBEsol and then RPBE and then r²SCAN (78 atoms): 5,550 s on 16 vCPUs (AMD EPYC).", "a core hole of a slab in VASP, in PBEsol and then RPBE and then r²SCAN, 4 runs (78 atoms): 2,299 to 4,632 s each on 16 vCPUs (AMD EPYC, Intel Xeon)."]}